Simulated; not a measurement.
{"formula": "TlMnCr2O8", "space_group": "C2/m", "property": "electric field gradients and quadrupole couplings", "method": {"name": "r²SCAN+U (U = 1.7 eV on Mn and 1 eV on Cr)", "program": "dft", "known_error": "In our tests on 74 crystals, none a known magnet or with a U, 83 quadrupole couplings lay typically 10% from the measured ones, but small ones can be far off, and in four salts with nearly degenerate d orbitals Fe's Mössbauer splittings were mostly 1.6 to 3 times too large."}, "notes": ["The gradients are for atoms at rest. Vzz is the tensor's principal value of largest size. A coupling is the size of eQVzz/h, for the isotope's tabulated quadrupole moment Q (Stone, IAEA, INDC(NDS)-0833, 2021). A site's number counts its element's sites in the structure's order.", "Spin–orbit coupling is left out, which can move the gradients at and beside Tl. In our tests it moved some heavy elements' by next to nothing, and Bi's in Bi₂Se₃ by over half.", "We haven't compared a gradient at Tl with measurement, so the known error doesn't cover it.", "The gradients are those of the magnetic state, whose order, uneven filling of the orbitals or slight distortion can give a site a gradient or an asymmetry that the structure's symmetry forbids. Where it makes a site's atoms differ, the largest is given. An NQR line leaves out the hyperfine field of that order, which would split it.", "The remaining notes are on the crystal's structure and ground state.", "In our tests on oxides, the gap in r²SCAN with a U missed measured ones by 0.5 eV on average, and was about as often too wide as too narrow.", "r²SCAN+U can choose the wrong magnetic order, or give one to a crystal that really has none."], "caution": "Some of these results are doubtful; see the notes after them.", "values": {"sites": {"Tl": {"Vzz_1e21_V_per_m2": -11.1, "asymmetry": 0.07}, "Mn": {"Vzz_1e21_V_per_m2": -3.47, "asymmetry": 0.03, "Vzz_axis": "at 84° to its shortest bond (to O)", "isotope": "55Mn", "quadrupole_coupling_size_MHz": 27.7, "highest_NQR_line_MHz": 8.3}, "Cr": {"Vzz_1e21_V_per_m2": -1.25, "asymmetry": 0.11, "isotope": "53Cr", "quadrupole_coupling_size_MHz": 4.53, "highest_NQR_line_MHz": 2.27}, "O1": {"Vzz_1e21_V_per_m2": -3.58, "asymmetry": 0.52, "isotope": "17O", "quadrupole_coupling_size_MHz": 2.22, "highest_NQR_line_MHz": 0.634}, "O2": {"Vzz_1e21_V_per_m2": 2.25, "asymmetry": 0.98, "isotope": "17O", "quadrupole_coupling_size_MHz": 1.39, "highest_NQR_line_MHz": 0.37}, "O3": {"Vzz_1e21_V_per_m2": 5.66, "asymmetry": 0.26, "isotope": "17O", "quadrupole_coupling_size_MHz": 3.5, "highest_NQR_line_MHz": 1.04}}}, "structure": {"cell": {"a": 8.92, "b": 5.428, "c": 7.77, "beta": 93.17}, "sites": [["Tl", "2a", 0, 0, 0], ["Mn", "2c", 0, 0, 0.5], ["Cr", "4i", 0.3771, 0, 0.6987], ["O", "4i", 0.2381, 0, 0.558], ["O", "4i", 0.3212, 0, 0.891], ["O", "8j", 0.0178, 0.2453, 0.3251]], "relaxed_in": "r²SCAN+U (U = 1.7 eV on Mn and 1 eV on Cr)", "starting_structure": "a calculated one from the Alexandria database"}, "ground_state": {"method": "r²SCAN+U", "program": "dft", "energy_above_hull_meV_per_atom": 23, "magnetic_order": "antiferromagnetic"}, "notes_on_the_results": {"notes": ["By Löwdin's projections, Mn's d orbitals hold 4.96 electrons, and dxy + dx²−y² − (dxz + dyz)/2 − dz² is −0.38, with z along the axis of Vzz. These counts move charge from anions to cations, so they compare only between sites with like neighbours, and to about 0.03 electron. A positive imbalance makes Vzz more positive, but uneven p orbitals, which aren't counted, often outweigh it.", "Where the asymmetry is near 1, Vzz's sign and axis say little.", "The remaining notes are on the crystal's structure and ground state.", "The electrons with a U may settle in several states, and this is the lowest that a search found in this cell."]}, "run_times": {"this_property": ["r²SCAN+U single point with electric field gradients (24 atoms, 120 k-points, spin-polarised): 51 s on 16 vCPUs (Intel Xeon).", "r²SCAN+U single point (24 atoms, 120 k-points, spin-polarised): 75 s on 16 vCPUs (Intel Xeon).", "Together these used 34 vCPU-minutes."]}}